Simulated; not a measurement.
{"formula": "LiAuS", "space_group": "Fddd", "property": "Bader charges", "method": {"name": "r²SCAN, with Bader's analysis of the density", "program": "our DFT code", "known_error": "In our tests on over 100 crystals, our DFT code's and VASP's mean charges of an element differed by 0.01 e in the median, and by about 0.3 e at most, in perchlorates, where our DFT code's match a calculation with all the electrons."}, "notes": ["A Bader charge is not an oxidation state: in a salt it's usually smaller, and in an alloy it also counts how the atoms share the space.", "Our own script averages the atoms' charges, and gives any maximum of the density on a bond between two like atoms of a non-metal or metalloid to those atoms.", "The values leave out spin–orbit coupling.", "The remaining notes are on the crystal's structure and ground state.", "The gap in r²SCAN is typically 20 to 30% too narrow, by our tests.", "With spin–orbit coupling a gap in r²SCAN is usually too narrow, so it needn't be nearer the real one than the gap without."], "caution": "The crystal's structure or ground state is in some doubt; see the notes after the results.", "structure": {"origin_choice": 2, "cell": {"a": 9.052, "b": 8.986, "c": 11.246}, "sites": [["Li", "16g", 0.125, 0.125, 0.4767], ["Au", "16c", 0, 0, 0], ["S", "16f", 0.125, 0.4123, 0.125]], "relaxed_in": "r²SCAN", "starting_structure": "a measured one from the Crystallography Open Database"}, "values": {"mean_charges_e": {"Li": 0.9, "Au": 0.04, "S": -0.94}, "mean_basin_volumes_Å3": {"Li": 3.8, "Au": 25.6, "S": 27.8}}, "ground_state": {"method": "r²SCAN", "program": "our DFT code", "energy_above_hull_meV_per_atom": 0, "magnetic_order": "none"}, "notes_on_the_results": {"notes": ["The remaining notes are on the crystal's structure and ground state.", "Learned potentials relaxed some other structures of this formula and put them higher, and DFT didn't calculate them, so one may still be lower."]}, "run_times": {"this_property": ["Our DFT code, r²SCAN single point with Bader charges (12 atoms, 6×6×6 k-mesh): 15 s on 4 vCPUs (AMD EPYC)."]}}